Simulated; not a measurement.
{"material": "rutile TiO₂ with 1 In for Ti and 1 V for Ti in 8 formula units, in the lowest arrangement found, stress-free", "wanted": "its energy against competing phases", "series": ["rutile TiO₂ with 1 M for Ti and 1 V for Ti in 8 formula units, in the lowest arrangement found, stress-free: M changes", "rutile TiO₂ with 1 In for Ti in 8 formula units, made neutral, in the lowest arrangement found, stress-free: what makes it neutral changes", "rutile TiO₂ with 1 In for Ti and 1 M for Ti in 8 formula units, in the lowest arrangement found, stress-free: M changes", "rutile TiO₂ with n times 1 In for Ti and 1 V for Ti, in the lowest arrangement found, stress-free: the share changes"], "method": "Plane-wave PAW DFT in VASP 6.6.1 (a patched build, r10), at 0 K and without spin, in a neutral periodic cell, Ti₆InVO₁₆. It has a cutoff of 600 eV, mostly the GW potentials, a correction for Pulay stress, and 16 k-points, moved a quarter of a step off Γ. The learned potential PET-MAD relaxed all 4 distinct arrangements of the added and missing atoms. It then searched for distortions from 37 shaken starts, and PBEsol relaxed its lowest 3 minima and went on from the lowest. Each functional relaxed the atoms and the lattice itself, and went on downhill wherever a vibration at Γ was unstable, alone or with a strain, whose stiffness was taken from the learned potential. So only distortions with this cell's period were tried. Each other phase has its own search and relaxations, in a cell and on a k-mesh of its own. The α-PbO₂-type cell had no test of its vibrations in DFT. HSE06's energies are for the r²SCAN+rVV10 structures, as PBEsol's on a fine k-mesh plus the hybrid's change from it on a coarse one.", "definitions": "A formula unit is that of the undoped host, TiO₂, with its share of any added or missing atoms. Energies have no zero-point or thermal part, and no surfaces. A cell's framework is the bonds of the cations on Ti's sites, up to 1.3 times each one's mean length. The cell counts as its phase while it keeps most of the ideal framework's bonds, gains few others, and keeps roughly its shape, so it may be tilted, distorted, or rebuilt around a dopant. Coordinations are Hoppe's effective ones.", "known_errors": ["Against measurements, where the first method is judged by marks that were set beforehand.", "The enthalpy from undoped rutile to anatase, brookite and α-PbO₂-type TiO₂, in r²SCAN+rVV10, PBEsol, the LDA and HSE06: 3 changes are off by 169%, 287%, 240% and 305% of their mean size (mark 50%); the sign is right in 0, 0, 0 and 0 of 3 (mark 100%). That misses.", "Every method here puts undoped anatase, brookite and α-PbO₂-type TiO₂ below rutile, though all three are measured to lie above it.", "In four cases, finer k-meshes moved these energies by up to 1.5 meV per formula unit (6% of that difference), and HSE06's by up to 4 meV (1% of that one).", "A doped cell is one arrangement, and not an average over them. So the arrangement, and the cell's shape, can decide the sign of a change, and of a trend with the share.", "The learned potential slightly favours polar forms. Of the first 135 cells that were searched again from another seed, two ended lower, by 1 and 4 meV per formula unit. "], "the anatase phase's energy over the rutile one's, in meV per formula unit": {"r²SCAN+rVV10": 34.7, "PBEsol": -26.2, "LDA": 6.2, "HSE06": -62.2, "methods_agree_on_the_sign": "no"}, "the α-PbO₂-type phase's energy over the rutile one's, in meV per formula unit": {"r²SCAN+rVV10": -55.9, "PBEsol": -44.3, "LDA": -56.9, "HSE06": -31.8, "methods_agree_on_the_sign": "yes"}, "changes": {"from": "rutile TiO₂, stress-free", "the anatase phase's energy over the rutile one's, in meV per formula unit": {"r²SCAN+rVV10": 39.0, "PBEsol": 36.6, "LDA": 40.8, "HSE06": 29.1, "methods_agree_on_the_sign": "yes"}, "the α-PbO₂-type phase's energy over the rutile one's, in meV per formula unit": {"r²SCAN+rVV10": -29.3, "PBEsol": -21.9, "LDA": -28.4, "HSE06": -25.6, "methods_agree_on_the_sign": "yes"}}, "each_phase_in_r²SCAN+rVV10": {"rutile": {"space_group": "P1", "a_b_c_A": [4.639, 4.635, 2.983], "volume_per_formula_unit_A3": 32.06, "mean_bond_A_and_coordination": {"Ti": [1.94, 5.5], "V": [1.782, 4.2], "In": [2.117, 5.9]}, "framework's_bonds": {"ideal": 48, "lost": 0, "new": 0}, "largest_shift_from_an_ideal_site_A": 0.31, "HSE06_gap_eV": 3.15}, "anatase": {"space_group": "Cmm2", "a_b_c_A": [3.806, 3.699, 10.06], "volume_per_formula_unit_A3": 35.41, "mean_bond_A_and_coordination": {"Ti": [1.939, 5.8], "In": [2.144, 5.8], "V": [1.798, 4.9]}, "framework's_bonds": {"ideal": 48, "lost": 1, "new": 0}, "largest_shift_from_an_ideal_site_A": 0.48, "HSE06_gap_eV": 3.37}, "α-PbO₂-type": {"space_group": "P1", "a_b_c_A": [4.571, 5.57, 4.905], "volume_per_formula_unit_A3": 31.22, "mean_bond_A_and_coordination": {"Ti": [1.934, 5.3], "V": [1.789, 4.3], "In": [2.126, 5.9]}, "framework's_bonds": {"ideal": 48, "lost": 0, "new": 0}, "largest_shift_from_an_ideal_site_A": 0.24, "HSE06_gap_eV": 3.64}}, "run_times": ["a search with the learned potential PET-MAD, 3 runs (24 atoms): 91 to 110 s each on 16 vCPUs (AMD EPYC).", "PBEsol relaxation in VASP, 13 runs (24 atoms): 95 to 513 s each on 16 vCPUs (AMD EPYC, Intel Xeon).", "PBEsol forces on displaced atoms in VASP, 14 runs (24 atoms): 681 to 1,984 s each on 16 vCPUs (AMD EPYC, Intel Xeon).", "r²SCAN+rVV10 relaxation in VASP, 3 runs (24 atoms): 355 to 1,078 s each on 16 vCPUs (AMD EPYC).", "PBEsol permittivity and Born charges by perturbation theory in VASP, 3 runs (24 atoms): 978 to 1,304 s each on 16 vCPUs (AMD EPYC, Intel Xeon).", "r²SCAN+rVV10 forces on displaced atoms in VASP, 10 runs (24 atoms): 367 to 1,277 s each on 16 vCPUs (AMD EPYC, Intel Xeon).", "r²SCAN+rVV10 relaxation under constant forces in VASP, 2 runs (24 atoms): 1,217 to 1,419 s each on 16 vCPUs (AMD EPYC).", "r²SCAN+rVV10 levels on a fine mesh in VASP (24 atoms): 665 s on 16 vCPUs (AMD EPYC).", "PBEsol relaxation under constant forces in VASP, 2 runs (24 atoms): 317 to 410 s each on 16 vCPUs (AMD EPYC).", "PBEsol levels on a fine mesh in VASP, 4 runs (24 atoms): 259 to 428 s each on 16 vCPUs (AMD EPYC, Intel Xeon).", "LDA relaxation in VASP, 3 runs (24 atoms): 65 to 516 s each on 16 vCPUs (AMD EPYC, Intel Xeon).", "LDA forces on displaced atoms in VASP, 5 runs (24 atoms): 126 to 748 s each on 16 vCPUs (AMD EPYC, Intel Xeon).", "LDA permittivity and Born charges by perturbation theory in VASP (24 atoms): 2,372 s on 16 vCPUs (Intel Xeon).", "LDA relaxation under constant forces in VASP, 2 runs (24 atoms): 313 to 564 s each on 16 vCPUs (AMD EPYC).", "LDA levels on a fine mesh in VASP (24 atoms): 423 s on 16 vCPUs (AMD EPYC).", "HSE06 single point in VASP, 3 runs (24 atoms): 564 to 648 s each on 32 vCPUs (AMD EPYC, Intel Xeon).", "dielectric-dependent hybrid single point in VASP (24 atoms): 463 s on 32 vCPUs (AMD EPYC).", "a search with the learned potential PET-MAD (24 atoms): 145 s on 32 vCPUs (AMD EPYC)."]}